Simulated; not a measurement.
{"formula": "La2AtBr5", "space_group": "Pm", "property": "refractive index and optical absorption", "method": {"name": "r²SCAN with spin–orbit coupling, by independent particles, with the shift that would give HSE06's gap without the coupling, and without excitons, local fields or phonons", "program": "dft", "known_error": "In our tests it missed 15 measured gaps of compounds of Tl, Pb or Bi by 0.4 eV on average, mostly too low, and eight refractive indices were 4% too high."}, "notes": ["Each transition is smeared by 0.1 eV, which limits how well an onset is placed.", "r²SCAN misplaces the f levels of La, so the transitions from or to them are unreliable.", "The onsets rest on HSE06's gap, which is too narrow in such halides, and leave out excitons, which lower a real edge and so take back part of that error. In our tests on five, that gap lay from 1.5 eV under the measured edge of absorption to 0.3 above it.", "The remaining notes are on the crystal's structure and ground state.", "Nearly all the compounds of At from which the hull is built are copies of like elements' compounds, so a missing competing phase is likelier than usual.", "Spin–orbit coupling, left out unless a result names it, is strong in At. In our r²SCAN tests it raised four astatides' formation energies by 0.2 eV per At atom, lowered KAtF₄'s by as much, and narrowed the astatides' gaps by up to 0.9 eV.", "The gap of a halide in r²SCAN+rVV10 is typically 25 to 35% too narrow, by our tests.", "With spin–orbit coupling a gap in r²SCAN+rVV10 is usually too narrow, so it needn't be nearer the real one than the gap without."], "structure": {"cell": {"a": 7.896, "b": 4.532, "c": 8.208, "beta": 117}, "sites": [["La", "1a", 0, 0, 0], ["La", "1b", 0.342, 0.5, 0.6676], ["At", "1a", 0.4178, 0, 0.4026], ["Br", "1a", 0.0633, 0, 0.6292], ["Br", "1a", 0.5783, 0, 0.9394], ["Br", "1b", 0.2718, 0.5, 0.0094], ["Br", "1b", 0.7733, 0.5, 0.7396], ["Br", "1b", 0.9733, 0.5, 0.2477]], "relaxed_in": "r²SCAN+rVV10", "starting_structure": "a guess, made by putting other elements into another crystal's structure, with its cell estimated from like compounds, by learned potentials and a fit to DFT's volumes"}, "values": {"refractive_index_at_long_wavelengths": 2.12, "electronic_permittivity": 4.49, "refractive_index_at_589_nm": 2.2, "refractive_index_at_589_nm_by_polarisation": {"along a": 2.15, "perpendicular to the ab plane": 2.22, "along b": 2.24}, "birefringence_at_long_wavelengths": 0.077, "birefringence_at_589_nm": 0.095, "abbe_number": 17, "onset_of_direct_absorption_at_1_per_μm_eV": 3.41, "onset_above_band_gap_eV": 0.04, "onset_of_direct_absorption_at_10_per_μm_eV": 3.74, "direct_absorption_at_589_nm_per_μm": 0, "efficiency_of_an_ideal_solar_cell_0.5_μm_thick_by_direct_absorption_percent": 1.7}, "ground_state": {"method": "r²SCAN+rVV10", "program": "dft", "energy_above_hull_meV_per_atom": 14, "magnetic_order": "none"}, "notes_on_the_results": {"notes": ["Every transition is moved up by 0.85 eV, which without the coupling would make the least direct gap 3.89 eV, as in HSE06. The coupling narrows r²SCAN's least direct gap by 0.52 eV, to 2.52 eV, which the shift makes 3.37 eV. It narrows r²SCAN's band gap by 0.52 eV, and the same change turns the 3.89 eV in HSE06 into 3.37 eV.", "The polarisations' onsets lie close together: their spread, from where one reaches 1 per μm to where all do, is 0.07 eV.", "Up to 10 eV, the mean ε₂, smoothed by 0.1 eV, has peaks of 1.7 at 3.9 eV and 6.3 at 6.7 eV.", "Without the coupling, by the same functional and shift, absorption would reach 1 per μm at 3.98 eV, which is 0.09 eV above its band gap of 3.89 eV; the index at 589 nm would be 2.18; the Abbe number would be 20.4; a film's efficiency would be 0.0%."]}, "run_times": {"this_property": ["r²SCAN single point, 2 runs (8 atoms): 16 s (45 k-points) and 54 s (144 k-points) on 4 vCPUs (Intel Xeon).", "r²SCAN single point with band energies, 2 runs (8 atoms, 45 k-points): 32 s (bands at 13 k-points) and 81 s (bands at 96 k-points) on 4 vCPUs (Intel Xeon).", "HSE06 single point with band energies (8 atoms, 24 k-points, bands at 5 k-points): 30 s on 16 vCPUs (Intel Xeon).", "r²SCAN+SOC single point with band energies (8 atoms, 45 k-points, with a search for the band edges over many further k-points): 4.6 min on 16 vCPUs (Intel Xeon).", "r²SCAN+SOC single point with independent-particle optics (8 atoms, 60 k-points, 1,620-point k-mesh for the optics, 140 empty bands): 21 min on 32 vCPUs (Intel Xeon).", "r²SCAN single point with independent-particle optics (8 atoms, 60 k-points, 1,620-point k-mesh for the optics, 70 empty bands): 5.0 min on 16 vCPUs (Intel Xeon).", "r²SCAN single point with independent-particle optics (8 atoms, 64 k-points, 70 empty bands, k·p interpolation between the k-points): 7.3 min on 4 vCPUs (Intel Xeon).", "Together these used 15 vCPU-hours."]}}